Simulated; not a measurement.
{"formula": "Nb3VMn8", "space_group": "P1", "property": "orbital make-up of the electronic states", "method": {"name": "r²SCAN, with Löwdin's projections of the states", "program": "our DFT code", "known_error": "In our tests on 61 crystals, our DFT code and VASP agreed within 0.05 eV on a centre and 1 point on a share nine times in ten, but another choice of orbitals often changes a share by 10 to 60% of itself, and typically moves a centre by 0.1 eV, or by 0.3 for an early metal's d and 0.7 for a metal's p."}, "notes": ["Our DFT code projects the states on free atoms' orbitals, made orthogonal by Löwdin's method, and our own script averages over energy, so counts and shares are approximate.", "A shell's centre is the mean energy of the middle 80% of its filled states, over all its element's atoms, and its marks are the means around their 10% and 90% points. Its count includes its share of the bonds, so a formally empty shell has one too.", "Energies are from the Fermi level, and states are counted down to −12 eV, or −17 for Nb 4d and V 3d. A shell may have gaps between its marks, so its centre is a mean and needn't be a level. Weight in a distant band can pull a mark far out, and the centre too.", "Densities of states are of both spins, and are converged to about 5%, except beside narrow peaks and in dips. Those at the Fermi level are averaged over about 0.1 eV, so beside a steep edge they take in its tail.", "The rest of the states lies in shells that aren't named, such as most elements' outer s, or in no orbital, as between the atoms. Most metals' empty p shells aren't projected on, so their neighbours' counts and shares take in part of that weight.", "The remaining notes are on the crystal's structure and ground state.", "A non-collinear magnetic order, of which none was calculated, may be lower.", "r²SCAN can give a metal moments that are too large, or that the real one lacks, and can choose the wrong order.", "r²SCAN's large moments on Mn made several metals' volumes over 5% too large in our tests."], "structure": {"cell": {"a": 4.976, "b": 4.981, "c": 8.506, "alpha": 73.84, "beta": 74.32, "gamma": 60.34}, "sites": [["Nb", "1a", 0, 0, 0], ["Nb", "1a", 0.1167, 0.1256, 0.6221], ["Nb", "1a", 0.5105, 0.4535, 0.4933], ["V", "1a", 0.6319, 0.5725, 0.1193], ["Mn", "1a", 0.0505, 0.5332, 0.3019], ["Mn", "1a", 0.0634, 0.5548, 0.8113], ["Mn", "1a", 0.0767, 0.0157, 0.3097], ["Mn", "1a", 0.3154, 0.2889, 0.0607], ["Mn", "1a", 0.5476, 0.5651, 0.8063], ["Mn", "1a", 0.5618, 0.0234, 0.3098], ["Mn", "1a", 0.575, 0.0449, 0.815], ["Mn", "1a", 0.8166, 0.7873, 0.5595]], "relaxed_in": "r²SCAN", "starting_structure": "a calculated one from the Alexandria database"}, "values": {"filled_shells": {"Nb 4d": {"electrons_per_atom": 4.5, "centre_eV": -1.95, "lower_mark_eV": -4.3, "upper_mark_eV": -0.4}, "V 3d": {"electrons_per_atom": 3.8, "centre_eV": -1.42, "lower_mark_eV": -3.5, "upper_mark_eV": -0.3}, "Mn 3d": {"electrons_per_atom": 5.7, "centre_eV": -2.87, "lower_mark_eV": -4.3, "upper_mark_eV": -0.9}}, "states_at_the_fermi_level_per_eV_per_atom": 0.81, "mean_states_per_eV_per_atom_in_ranges_from_the_fermi_level": {"−1.5 to 0 eV": 1.08, "−0.3 to 0 eV": 0.89, "0 to 0.3 eV": 0.69, "0 to 1.5 eV": 1.11}, "shares_at_the_fermi_level_percent": {"Mn 3d": 43, "Nb 4d": 32, "V 3d": 11, "the rest": 13}, "states_at_the_fermi_level_per_eV_per_atom_of_its_element": {"Nb 4d": 1.04, "V 3d": 1.11, "Mn 3d": 0.52}}, "ground_state": {"method": "r²SCAN", "program": "our DFT code", "energy_above_hull_meV_per_atom": 70, "magnetic_order": "antiferromagnetic"}, "notes_on_the_results": {"notes": ["Within 1.5 eV of the Fermi level the density of states, per eV and atom and averaged over about 0.1 eV, is highest (1.33) at −1.15 eV. Within 1.5 eV of the Fermi level it is lowest (0.65) at +0.15 eV.", "The remaining notes are on the crystal's structure and ground state.", "The crystal's relaxation began in space group R3m with 12 atoms in the primitive cell, and didn't keep that symmetry."]}, "run_times": {"this_property": ["Our DFT code, r²SCAN single point with density of states (24 atoms, 175 k-points, 832-point k-mesh for the density of states, spin-polarised): 9.8 min on 16 vCPUs (AMD EPYC)."]}}